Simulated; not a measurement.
{"formula": "LiCaCoH6", "space_group": "F-43m", "property": "Bader charges", "method": {"name": "r²SCAN, with Bader's analysis of the density", "program": "our DFT code", "known_error": "In our tests on over 100 crystals, our DFT code's and VASP's mean charges of an element differed by 0.01 e in the median, and by about 0.3 e at most, in perchlorates, where our DFT code's match a calculation with all the electrons."}, "notes": ["A Bader charge is not an oxidation state: in a salt it's usually smaller, and in an alloy it also counts how the atoms share the space.", "Our own script averages the atoms' charges, and gives any maximum of the density on a bond between two like atoms of a non-metal or metalloid to those atoms.", "The remaining notes are on the crystal's structure and ground state.", "The gap in r²SCAN is typically 20 to 30% too narrow, by our tests."], "structure": {"cell": {"a": 6.75}, "sites": [["Li", "4a", 0, 0, 0], ["Ca", "4b", 0.5, 0.5, 0.5], ["Co", "4c", 0.25, 0.25, 0.25], ["H", "24g", 0.024, 0.25, 0.25]], "relaxed_in": "r²SCAN", "starting_structure": "a calculated one, made by putting other elements into a structure from the Materials Project or the Crystallography Open Database and relaxing it with the learned potential PET-OMat"}, "values": {"mean_charges_e": {"Li": 0.91, "Ca": 1.51, "Co": 0.29, "H": -0.45}, "mean_basin_volumes_Å3": {"Li": 3.9, "Ca": 12.3, "Co": 11.3, "H": 8.2}}, "ground_state": {"method": "r²SCAN", "program": "our DFT code", "energy_above_hull_meV_per_atom": 0, "magnetic_order": "none"}, "run_times": {"this_property": ["Our DFT code, r²SCAN single point with Bader charges (9 atoms, 8×8×8 k-mesh): 7 s on 4 vCPUs (Intel Xeon)."]}}